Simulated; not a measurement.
{"formula": "LaBiOTe2", "space_group": "P4/nmm", "property": "spin–orbit splittings at the band edges", "method": {"name": "r²SCAN with spin–orbit coupling", "program": "dft", "known_error": "In our tests on 11 semiconductors with no atom heavier than tellurium, r²SCAN's split-off energies were typically 5% under the measured ones (in Carrier and Wei, arXiv:cond-mat/0403409), while its gaps are usually too narrow, and its spin splittings have had only one test against measurement (Sakano et al., arXiv:1205.3005)."}, "notes": ["The bands, and so the gap, were made self-consistent with spin–orbit coupling, with no atom moved.", "The crystal has an inversion, which with time reversal keeps every level twofold, so no band's spins are split.", "Coordinates of k are in the reciprocal axes of the conventional cell.", "The remaining notes are on the crystal's structure and ground state.", "The ground state's two gaps alone don't show whether spin–orbit coupling has inverted the bands.", "Without spin–orbit coupling, the gap in r²SCAN+rVV10 of a compound of Pb, Bi or Po can be far wider than the real one, as it is in PbTe and Bi₂Te₃.", "With spin–orbit coupling a gap in r²SCAN+rVV10 is usually too narrow, unless the bands are inverted, so it needn't be nearer the real one than the gap without."], "caution": "Some of these results are doubtful; see the notes after them.", "structure": {"origin_choice": 2, "cell": {"a": 4.283, "c": 15.827}, "sites": [["La", "2c", 0.25, 0.25, 0.0721], ["Bi", "2c", 0.25, 0.25, 0.6375], ["O", "2a", 0.75, 0.25, 0], ["Te", "2c", 0.25, 0.25, 0.4049], ["Te", "2c", 0.25, 0.25, 0.8173]], "relaxed_in": "r²SCAN+rVV10", "starting_structure": "a calculated one from the Alexandria database"}, "values": {"r²SCAN_gap_without_the_coupling_eV": 0.68, "r²SCAN_gap_with_the_coupling_eV": 0.15, "valence_top_at": "Γ", "conduction_bottom_at": "near k = (0.45, 0, 0.49)", "valence_spin_splitting_meV": 0, "valence_spin_splitting_coefficient_α_eV_Å": 0, "conduction_spin_splitting_meV": 0, "conduction_spin_splitting_coefficient_α_eV_Å": 0}, "ground_state": {"method": "r²SCAN+rVV10", "program": "dft", "energy_above_hull_meV_per_atom": 66, "magnetic_order": "none"}, "notes_on_the_results": {"notes": ["In so narrow a gap the coupling may have inverted the bands, which this calculation doesn't check.", "Without the coupling, neither edge is a threefold level that lies clear of the other bands, so no split-off energy is given."]}, "run_times": {"this_property": ["r²SCAN single point, 2 runs (10 atoms): 8 s (32 k-points) and 24 s (144 k-points) on 4 vCPUs (AMD EPYC).", "r²SCAN single point with band energies, 4 runs (10 atoms, 72 k-points): from 17 s (bands at 35 k-points) to 35 s (bands at 62 k-points) on 4 vCPUs (AMD EPYC), summing to 96 s.", "r²SCAN+SOC single point with band energies (10 atoms, 50 k-points, with a search for the band edges over many further k-points): 16 s on 16 vCPUs (AMD EPYC).", "Together these used 13 vCPU-minutes."]}}